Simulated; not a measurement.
{"property": "binding energies and charge levels of a defect pair", "host": "bulk hexagonal BN", "formula": "BN", "space_group": "P6_3/mmc", "defect": "a vacancy of N next to an interstitial H", "symbol": "v_N–H_i", "method": "The defects' values and the gaps are calculated by DFT, and not measured. The main ones are the hybrid HSE06's, with PBE0's and r²SCAN's beside them where those were obtained. The program is the DFT code, a plane-wave PAW code, at 420 eV, with one mean-value k-point in each supercell. In every functional the cell is held at the measured lattice, and the host's sites and the distances between them are r²SCAN's. At each charge r²SCAN relaxed many starts in the small cell (sites, bonds made or broken, spins and random moves), and the best of those in the main cell. HSE06 then relaxed the best few at the charges that might be stable, with further starts where a carrier might settle on one atom. PBE0, whose gap is wider, relaxed HSE06's lowest states again. Charged cells have Kumagai and Oba's correction (Phys. Rev. B 89, 195205), by our own code, with the static permittivity. Band edges are the perfect crystal's in the same functional, a hybrid's from a coarse mesh plus r²SCAN's change to a fine one, and they aren't shifted to the measured gap. As a check of the size, r²SCAN's lowest structures were relaxed again in the large cell. There is no spin–orbit coupling, dispersion term or vibrational energy. Each run's spin is collinear and fixed. Open shells with no net spin were tried only on dangling bonds in a covalent crystal, or where some moments had turned over by themselves. Holes on separate anions were mostly tried only with parallel spins, so their net spin is undecided.", "known_error": "Against 60 measured levels of pairs, most of them in Si and none a deep one in an oxide, this method's HSE06 missed by 0.09 eV on average and by at most 0.42, so close levels or spins may be in the wrong order, and 14 of the 60 came out metastable or at or beyond a band's edge. Against 18 measured binding energies HSE06 missed by 0.21 eV on average and by at most 0.74, nearly always binding too strongly. Other functionals' values weren't checked against measurements. Levels in wide-gap oxides and nitrides are probably less sure, since they move with the share of exact exchange. The large cell moved about 95% of r²SCAN's levels and bindings by 0.09 eV or less, though it tends to move a layered host's further. Searching 61 defects again, with three times the random moves, found a lower state in HSE06 for 5 of them, by 0.2 to 0.5 eV, and at 7 of 183 stable charges.", "definitions": "The two parts are nearest neighbours of their kinds of site, and an interstitial lies beside its partner or on an atom beside it. A binding energy is the separate parts' energy less the pair's, so it's positive where they attract. At a fixed charge the parts share it in the cheapest way that their counted states allow, which may leave a hole (h⁺) or an electron (e⁻) to the crystal. At a given Fermi level each has its own stable charge, and electrons come and go at that level. A neutral defect is the lowest of its neutral state and its charged ones with their carriers given to the crystal, at the band's edge or self-trapped. Each charge has the lowest sites, shape and spin that were found for it, so a level may join states on unlike sites. Levels are thermodynamic. Stable charges, structures and unlabelled values are HSE06's. A level at or just beyond an edge is of a localised state, and may lie inside the real gap, above all where HSE06's is too narrow. Another functional's values are for the same charges, from its own valence band, and may lie outside its own gap. They're left out where no such state was obtained in it, or its lowest isn't counted. A state isn't counted if a carrier has over 30% of its weight spread on the far half of the atoms, so shallow, hydrogen-like levels are missing, and such a donor or acceptor shows as charged across the gap. Nor is one in which the host breaks down at an extreme charge, by joining its anions with more holes than the parts bring or by further atoms leaving their sites, though most that have a milder charge's shape do count, as do most pairs with v_O at +2. Such states weren't searched in full. A state's energy is its cell's less the perfect cell's, with its electrons exchanged at the valence band's top and no reservoir for its atoms. Its nearest atoms are in Å from its middle. An atom's moment is the spin in its share of the cell, which can be a neighbour's dangling bond's. A small v is a vacancy.", "notes_with_values_in_HSE06_unless_they_name_another_method": ["Some of these results are doubtful; see the notes after them."], "band_gap_eV": {"HSE06": 5.55, "PBE0": 6.3, "r2SCAN": 4.79}, "binding_energies": {"at_fixed_charge": [{"reaction": "v_N(+1) + H_i(+1) → v_N–H_i(+2)", "binding_eV": {"HSE06": -0.04, "PBE0": -0.05, "r2SCAN": -0.01, "r2SCAN_in_the_large_cell": -0.05}}, {"reaction": "v_N(+1) + H_i(-1) → v_N–H_i(0)", "binding_eV": {"HSE06": 3.35, "PBE0": 3.35, "r2SCAN": 3.25, "r2SCAN_in_the_large_cell": 3.3}}, {"reaction": "v_N(0) + H_i(-1) → v_N–H_i(-1)", "binding_eV": {"HSE06": 1.78, "PBE0": 1.77, "r2SCAN": 1.69, "r2SCAN_in_the_large_cell": 1.65}}], "by_fermi_level_in_HSE06": [{"fermi_level": "the valence band's top", "reaction": "v_N(+1) + H_i(+1) → v_N–H_i(+2)", "binding_eV": {"HSE06": -0.04}}, {"fermi_level": "mid-gap", "reaction": "v_N(+1) + H_i(+1) + 2 e⁻ → v_N–H_i(0)", "binding_eV": {"HSE06": 2.8}}, {"fermi_level": "the conduction band's bottom", "reaction": "v_N(-1) + H_i(-1) → v_N–H_i(-1) + e⁻", "binding_eV": {"HSE06": 0.51}}], "between_neutral_defects_in_HSE06": {"binding_eV": {"HSE06": 4.22}, "with_their_carriers_in_the_crystal": []}}, "stable_charges_in_HSE06": [2, 0, -1], "charge_transition_levels": [{"transition": "(+2/0)", "above_valence_band_eV": {"HSE06": 1.35, "PBE0": 1.72, "r2SCAN": 0.83, "r2SCAN_in_the_large_cell": 0.79}, "below_conduction_band_in_HSE06_eV": 4.2}, {"transition": "(0/-1)", "above_valence_band_eV": {"HSE06": 4.92, "PBE0": 5.31, "r2SCAN": 4.31, "r2SCAN_in_the_large_cell": 4.35}, "below_conduction_band_in_HSE06_eV": 0.63}], "levels_of_metastable_charges_between": [{"transition": "(+2/+1)", "above_valence_band_eV": {"HSE06": 1.55, "r2SCAN": 0.92}, "below_conduction_band_in_HSE06_eV": 4.0}, {"transition": "(+1/0)", "above_valence_band_eV": {"HSE06": 1.16, "r2SCAN": 0.74}, "below_conduction_band_in_HSE06_eV": 4.39}], "parts_alone": {"v_N": {"stable_charges_in_HSE06": [1, 0, -1], "charge_transition_levels": [{"transition": "(+1/0)", "above_valence_band_eV": {"HSE06": 3.35, "PBE0": 3.73, "r2SCAN": 2.74, "r2SCAN_in_the_large_cell": 2.7}, "below_conduction_band_in_HSE06_eV": 2.2}, {"transition": "(0/-1)", "above_valence_band_eV": {"HSE06": 4.28, "PBE0": 4.66, "r2SCAN": 3.75, "r2SCAN_in_the_large_cell": 3.78}, "below_conduction_band_in_HSE06_eV": 1.27}]}, "H_i": {"stable_charges_in_HSE06": [1, -1], "charge_transition_levels": [{"transition": "(+1/-1)", "above_valence_band_eV": {"HSE06": 3.05, "PBE0": 3.42, "r2SCAN": 2.46, "r2SCAN_in_the_large_cell": 2.46}, "below_conduction_band_in_HSE06_eV": 2.5}], "levels_of_metastable_charges_between": [{"transition": "(+1/0)", "above_valence_band_eV": {"HSE06": 3.61, "PBE0": 4.0, "r2SCAN": 2.9, "r2SCAN_in_the_large_cell": 2.89}, "below_conduction_band_in_HSE06_eV": 1.94}, {"transition": "(0/-1)", "above_valence_band_eV": {"HSE06": 2.48, "PBE0": 2.85, "r2SCAN": 2.02, "r2SCAN_in_the_large_cell": 2.03}, "below_conduction_band_in_HSE06_eV": 3.07}]}}, "states": [{"method": "HSE06", "charge": 2, "stable_for_fermi_levels_eV": [0.0, 1.35], "net_spin_μB": 0, "structure": "One B lies between the sites, with 3 N at 1.43 to 1.62 Å. One H lies on a 3-fold site of N, with 2 B at 1.44 Å. A 3-fold site of B is empty, 1.11 Å from the B and 1.73 Å from the H. The two empty sites are 1.45 Å apart. Those two atoms are 2.33 Å apart.", "energy_eV": {"HSE06": 371.933}, "of_which_Kumagai_Oba_correction_eV": 1.221, "nearest_atoms": ["B 0.00 -1.08 -0.77", "H 0.00 1.03 0.21", "N -1.25 -1.43 -0.16", "N 1.25 -1.43 -0.16", "B -1.32 1.60 0.21", "B 1.33 1.60 0.22", "N 0.00 -0.72 -2.35"], "next_state_found": {"method": "HSE06", "higher_by_eV": {"HSE06": 0.09}, "net_spin_μB": 0, "structure": "One H lies on a 3-fold site of N, with 2 B at 1.49 to 1.51 Å."}}, {"method": "HSE06", "charge": 1, "stable_for_fermi_levels_eV": null, "net_spin_μB": 1, "structure": "One H lies between the sites, with 1 B at 1.22 Å. A 3-fold site of N is empty, 0.96 Å from the H. Its largest moments, in μB, are 0.31 on B, 0.30 on B and 0.13 on H.", "energy_eV": {"HSE06": 373.48}, "of_which_Kumagai_Oba_correction_eV": 0.275}, {"method": "HSE06", "charge": 0, "stable_for_fermi_levels_eV": [1.35, 4.92], "net_spin_μB": 0, "structure": "One H lies between the sites, with 1 B at 1.18 Å. A 3-fold site of N is empty, 1.48 Å from the H.", "energy_eV": {"HSE06": 374.638}, "of_which_Kumagai_Oba_correction_eV": 0, "nearest_atoms": ["H 0.31 -0.20 -0.64", "B 1.06 -0.63 0.17", "B -0.48 1.50 0.82", "B -1.53 -0.33 0.82"]}, {"method": "HSE06", "charge": -1, "stable_for_fermi_levels_eV": [4.92, 5.55], "net_spin_μB": 1, "structure": "One H lies between the sites, with 1 B at 1.17 Å. A 3-fold site of N is empty, 1.51 Å from the H. Of the host's other atoms, these have drawn together: B–B from 2.50 to 1.87 Å. Its largest moments, in μB, are 0.30 on B and 0.30 on B.", "energy_eV": {"HSE06": 379.558}, "of_which_Kumagai_Oba_correction_eV": 0.37, "nearest_atoms": ["H -0.35 0.22 -0.63", "B -1.06 0.63 0.20", "B 0.57 -1.42 0.72", "B 1.49 0.20 0.72"], "next_state_found": {"method": "HSE06", "higher_by_eV": {"HSE06": 0.12}, "net_spin_μB": 1, "structure": "One H lies between the sites, with 1 B at 1.17 Å. A 3-fold site of N is empty, 1.52 Å from the H. Of the host's other atoms, these have drawn together: B–B from 2.50 to 1.88 Å. Its largest moments, in μB, are 0.30 on B and 0.30 on B."}}, {"method": "HSE06", "charge": -2, "stable_for_fermi_levels_eV": null, "net_spin_μB": 0, "structure": "One H lies between the sites, with 1 B at 1.17 Å. A 3-fold site of N is empty, 1.44 Å from the H. Of the host's other atoms, these have drawn together: B–B from 2.50 to 1.75 Å.", "energy_eV": {"HSE06": 385.726}, "of_which_Kumagai_Oba_correction_eV": 1.421}], "search": {"charges_tried": [-2, -1, 0, 1, 2, 3, 4, 5, 6], "r2SCAN_relaxations_in_the_small_cell": 519, "r2SCAN_relaxations_in_the_main_cell": 42, "HSE06_relaxations": 15}, "host_crystal": {"lattice": "measured (Wyckoff, Crystal Structures, volume 1, 1963), with the atoms relaxed in r²SCAN", "primitive_cell_Å": ["2.5040 0.0000 0.0000", "-1.2520 2.1685 0.0000", "0.0000 0.0000 6.6610"], "atoms_Å": ["B 0.0000 1.4457 1.6652", "B 1.2520 0.7228 4.9958", "N 0.0000 1.4457 4.9958", "N 1.2520 0.7228 1.6652"], "static_permittivity_in_r2SCAN_xx_yy_zz": [6.2, 6.2, 3.1], "supercells": {"small": {"atoms": 96, "nearest_image_Å": 10}, "main": {"atoms": 168, "nearest_image_Å": 12.8, "matrix": [[-2, 3, -1], [-2, 3, 1], [5, 3, -1]], "k_point": [0.23, 0.27, 0.25]}, "large": {"atoms": 344, "nearest_image_Å": 15.9}}}, "notes_on_the_results": {"notes_with_values_in_HSE06_unless_they_name_another_method": ["No state of H_i(-2) was found, as each relaxation that ended had changed it into other defects or distorted the whole cell."]}, "run_times": ["search of many r²SCAN relaxations, four at a time, in the small cell, 14 runs (95 to 97 atoms): 397 to 1,354 s each on 16 vCPUs (AMD EPYC).", "r²SCAN relaxation, in the main cell, 43 runs: 26 to 209 s each on 8 vCPUs (AMD EPYC).", "HSE06 band edges, in the primitive cell (4 atoms): 6 s on 32 vCPUs (AMD EPYC).", "r²SCAN band edges, in the primitive cell, 2 runs (4 atoms): 7 s each on 32 vCPUs (AMD EPYC).", "HSE06 relaxation, in the main cell, 16 runs: 5 to 17 s each on one H100.", "r²SCAN relaxation, in the large cell, 4 runs: 4 to 8 s each on one H100.", "PBE0 relaxation, in the main cell, 4 runs: 4 to 10 s each on one H100.", "PBE0 band edges, in the primitive cell (4 atoms): 7 s on 32 vCPUs (AMD EPYC)."]}